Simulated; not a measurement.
{"formula": "Rh4IrZn5", "space_group": "P4/mmm", "property": "Bader charges", "method": {"name": "r²SCAN, with Bader's analysis of the density", "program": "our DFT code", "known_error": "In our tests on over 100 crystals, our DFT code's and VASP's mean charges of an element differed by 0.01 e in the median, and by about 0.3 e at most, in perchlorates, where our DFT code's match a calculation with all the electrons."}, "notes": ["Sites are numbered by element in the order of the structure's list, and are given only where an element's atoms differ by 0.05 e or more.", "A Bader charge is not an oxidation state: in a salt it's usually smaller, and in an alloy it also counts how the atoms share the space.", "Our own script averages the atoms' charges, and gives any maximum of the density on a bond between two like atoms of a non-metal or metalloid to those atoms.", "Electrons between the atoms, as in an electride, count as an atom's unless the density has a maximum there.", "The values leave out spin–orbit coupling."], "values": {"mean_charges_e": {"Rh": -0.46, "Ir": -0.65, "Zn": 0.5}, "charges_of_unlike_sites_e": {"Zn1": 0.47, "Zn2": 0.54, "Zn3": 0.47}, "mean_basin_volumes_Å3": {"Rh": 16.1, "Ir": 17.8, "Zn": 10.2}}, "structure": {"cell": {"a": 2.987, "c": 14.959}, "sites": [["Rh", "2g", 0, 0, 0.2009], ["Rh", "2g", 0, 0, 0.4001], ["Ir", "1a", 0, 0, 0], ["Zn", "1d", 0.5, 0.5, 0.5], ["Zn", "2h", 0.5, 0.5, 0.1014], ["Zn", "2h", 0.5, 0.5, 0.3006]], "relaxed_in": "r²SCAN", "starting_structure": "a calculated one from the Alexandria database"}, "ground_state": {"method": "r²SCAN", "program": "our DFT code", "energy_above_hull_meV_per_atom": 18, "magnetic_order": "none"}, "run_times": {"this_property": ["Our DFT code, r²SCAN single point with Bader charges (10 atoms, 676 k-points): 28 s on 4 vCPUs (AMD EPYC)."]}}